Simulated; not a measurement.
{"formula": "UO2", "space_group": "Fm-3m", "property": "relaxed structure and ground state", "method": {"name": "r²SCAN0", "program": "dft", "in_general": "The crystal is relaxed with density functional theory in a plane-wave PAW code, using r²SCAN0, a hybrid of r²SCAN with a quarter of exact exchange, with spin. DFT starts from a learned potential's guess (PET-MAD or PET-OMat) where that lies near the starting structure, and from the starting structure too where the guess goes far. A few collinear magnetic orders are tried wherever a moment survives, and the relaxation keeps the starting symmetry unless such an order lowers it. All this is at 0 K, for perfectly ordered crystals, without zero-point energy, spin–orbit coupling, a Hubbard U or long-range dispersion forces. Here r²SCAN relaxes each crystal first and searches its magnetic orders. r²SCAN0 then relaxes it again on a coarser k-mesh, and its energy is corrected to the usual mesh by the change that r²SCAN shows between the two. In HSE06, where we tested it, that leaves an error of about 2 meV per atom in an insulator, and up to 20 in a metal. Where both functionals give a crystal no moments and a gap of over 0.15 eV, and r²SCAN shows that the coarser mesh displaces its structure, that is corrected in the same way.", "caveats": ["Elemental U has several states of the f electrons in r²SCAN0, and we haven't checked that the lowest is found. So a formation energy is less sure than usual.", "The moments on uranium are the spins alone, without the orbital moment, which opposes the spin and is usually as large or larger. The real moments on uranium, and their order, may be quite different, or they may vanish."]}, "notes": ["The moments on uranium are the spins alone, without the orbital moment, which opposes the spin and is usually as large or larger. The real moments on uranium, and their order, may be quite different, or they may vanish.", "Uranium has no stable isotope, so this crystal is radioactive.", "Elemental U has several states of the f electrons in r²SCAN0, and we haven't checked that the lowest is found. So a formation energy is less sure than usual."], "structure": {"cell": {"a": 5.46}, "sites": [["U", "4a", 0, 0, 0], ["O", "8c", 0.25, 0.25, 0.25]], "relaxed_in": "r²SCAN0", "starting_structure": "a measured one from the Crystallography Open Database", "before_relaxation": {"space_group": "Fm-3m", "cell": {"a": 5.468}, "sites": [["U", "4a", 0, 0, 0], ["O", "8c", 0.25, 0.25, 0.25]]}}, "values": {"volume_Å3_per_atom": 13.57, "density_g_per_cm3": 11.02, "formation_energy_eV_per_atom": -4.207, "band_gap_eV": 3.75, "least_direct_gap_eV": 3.75, "magnetic_order": "antiferromagnetic", "net_spin_moment_μB_per_formula_unit": 0.0, "largest_atomic_spin_moment_μB": 1.72}, "measured": ["Measured at an unlisted temperature: a = 5.468 Å (Wyckoff, Crystal Structures, volume 1, 1963; COD 9009049). The relaxed volume is 0.4% smaller."], "notes_on_the_results": {"notes": ["Relaxed UO₂: space group Fm-3m, 3 atoms in the primitive cell, 13.57 Å³ per atom, 11.02 g/cm³", "Neighbours: U has 8 O at 2.36 Å [UO₈ cube]. O has 4 U at 2.36 Å. The shortest U–U distance is 3.86 Å.", "Formation energy: −4.207 eV per atom, from α-U (space group Cmcm) and O₂ molecules.", "Magnetism: antiferromagnetic, with no net moment. Spins are opposed in half of the U–U pairs at 3.86 Å and in all at 5.46 Å. The spins form alternating (111) layers, 3.2 Å apart. The moments within atomic spheres, whose radii are about 0.4 of each atom's shortest bond and so grow with it, are U ±1.72 μB. r²SCAN searched the magnetic orders from 22 collinear starts, and its best with opposed spins was then relaxed in r²SCAN0, as were parallel spins. In r²SCAN0 it lies 7.4 meV per U below them. In r²SCAN itself, the best order with opposed spins lies 7.9 meV per U below parallel spins.", "This order strains the crystal by up to 2.6%, which is averaged out in the structure above. Before that averaging, U has 8 O (4 at 2.32, 2 at 2.40 and 2 at 2.41 Å).", "r²SCAN had relaxed the crystal to 13.62 Å³ per atom.", "Band gap (r²SCAN0): 3.75 eV, direct. That is in the zone of the magnetic cell, which is twice as large as the crystal's primitive cell and folds its bands. On this structure r²SCAN's gap is 0.42 eV, and its least direct gap is 0.47 eV."]}, "run_times": {"this_calculation": ["r²SCAN single point, 34 runs: from 2 s (3 atoms, 432 k-points, light settings) to 77 s (6 atoms, 512 k-points, spin-polarised) on 4 vCPUs (AMD EPYC), summing to 9.2 min.", "r²SCAN single point (6 atoms, 512 k-points, spin-polarised): 91 s on 16 vCPUs (AMD EPYC).", "r²SCAN relaxation, 5 runs (spin-polarised): from 13 s (3 atoms, 1,024 k-points, 5 steps) to 65 s (3 atoms, 8×8×8 k-mesh, 10 steps) on 4 vCPUs (AMD EPYC), summing to 3.3 min.", "r²SCAN relaxation, 5 runs (spin-polarised): from 11 s (12 atoms, 147 k-points, 4 steps) to 4.8 min (6 atoms, 256 k-points, 11 steps) on 16 vCPUs, summing to 6.4 min.", "r²SCAN relaxation, with its SCF unconverged (6 atoms, 256 k-points, spin-polarised): 35 s on 16 vCPUs (Intel Xeon).", "r²SCAN0 single point, 6 runs (spin-polarised): from 28 s (3 atoms, 6×6×6 k-mesh) to 3.0 min (6 atoms, 108 k-points) on 16 vCPUs, summing to 8.2 min.", "PBEsol+U single point, 7 runs (spin-polarised): from 1 s (3 atoms, 4×4×4 k-mesh) to 6 s (6 atoms, 32 k-points) on 4 vCPUs (AMD EPYC), summing to 23 s.", "PBEsol+U search for the lowest filling of the orbitals, 3 runs (spin-polarised, light settings): from 6 s (3 atoms, 4×4×4 k-mesh) to 12 s (6 atoms, 32 k-points) on 4 vCPUs (AMD EPYC), summing to 29 s.", "r²SCAN0 relaxation, 2 runs (spin-polarised): 85 s (3 atoms, 6×6×6 k-mesh, 6 steps) and 7.2 min (6 atoms, 108 k-points, 7 steps) on 16 vCPUs (AMD EPYC).", "r²SCAN single point with band energies (6 atoms, 500 k-points, bands at 393 k-points, spin-polarised): 21 s on 16 vCPUs (Intel Xeon).", "r²SCAN single point with band energies, 2 runs (6 atoms, 500 k-points, spin-polarised): 27 s (bands at 30 k-points) and 27 s (bands at 15 k-points) on 4 vCPUs (AMD EPYC).", "r²SCAN0 single point with band energies, 2 runs (6 atoms, 100 k-points, bands at 3 k-points, spin-polarised): 78 s to 1.9 min each on 16 vCPUs.", "Together these used 8.6 vCPU-hours."]}}